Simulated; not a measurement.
{"formula": "Cs2LiY(BH4)6", "space_group": "Fm-3", "property": "Seebeck coefficient against doping and temperature", "of": {"carriers": "holes"}, "method": {"name": "Boltzmann equation at a constant relaxation time, on HSE06's bands with spin–orbit coupling, as our own script fitted them to its levels and r²SCAN's", "program": "The DFT code and BoltzTraP2 26.3.1", "known_error": "In our only tests with gaps over 1 eV in r²SCAN, on three oxides and TiCoSb, whose gaps reach 2.2 eV, it fell short of all 14 measured coefficients, typically by a third."}, "notes": ["BoltzTraP2 interpolated the bands from 52 k-points that symmetry leaves distinct, and misses further points near the edges by about 2 meV.", "Each mass is that of one parabolic band with as many holes and the same conductivity or Seebeck coefficient.", "While one sign of carrier conducts, the coefficient depends on how the relaxation time changes with energy, and not on its length. The second set of values has scattering in proportion to the density of states, which in doped crystals missed measurements by more, nearly always falling short, and sometimes had the wrong sign.", "Doping only moves the Fermi level in the static crystal's bands, which is crude at 10²¹ per cm³. Phonon drag and polarons are left out, and whether the crystal can be so doped or so heated isn't calculated.", "The remaining notes are on the crystal's structure and ground state.", "The gap in r²SCAN is typically 20 to 30% too narrow, by our tests."], "caution": "Some of these results are doubtful; see the notes after them.", "structure": {"cell": {"a": 11.099}, "sites": [["Cs", "8c", 0.25, 0.25, 0.25], ["Li", "4a", 0, 0, 0], ["Y", "4b", 0.5, 0.5, 0.5], ["B", "24e", 0.2507, 0, 0], ["H", "48h", 0, 0.0911, 0.1909], ["H", "48h", 0, 0.1851, 0.4092]], "relaxed_in": "r²SCAN", "starting_structure": "a calculated one from the Materials Cloud three-dimensional crystals database, as copied in the data set Massive Atomic Diversity"}, "values": {"net_doping_per_cm3": [1e+18, 1e+19, 1e+20, 1e+21], "seebeck_coefficient_microvolt_per_K": {"300 K": [672, 474, 280, 112], "600 K": [764, 566, 369, 181], "900 K": [816, 617, 419, 227]}, "seebeck_coefficient_with_scattering_by_density_of_states_microvolt_per_K": {"300 K": [604, 407, 218, 66], "600 K": [698, 500, 304, 120], "900 K": [754, 556, 359, 169]}, "conductivity_over_relaxation_time_1e18_per_ohm_m_s": {"300 K": [0.014, 0.14, 1.4, 14], "600 K": [0.013, 0.13, 1.2, 12], "900 K": [0.01, 0.1, 1.0, 9.8]}, "fermi_level_below_the_valence_band_top_eV": {"300 K": [-0.13, -0.07, -0.01, 0.09], "600 K": [-0.33, -0.21, -0.09, 0.05], "900 K": [-0.55, -0.37, -0.19, 0.0]}, "conductivity_mass_in_electron_masses": {"300 K": [2.0, 2.0, 2.0, 2.1], "600 K": [2.2, 2.3, 2.3, 2.4], "900 K": [2.7, 2.7, 2.7, 2.9]}, "seebeck_mass_in_electron_masses": {"300 K": [4.0, 4.0, 4.0, 4.1], "600 K": [4.1, 4.1, 4.1, 4.1], "900 K": [4.0, 4.0, 4.0, 4.0]}, "highest_power_factor_over_relaxation_time_1e10_W_per_m_K2_s": {"300 K": 18, "600 K": 38, "900 K": 50}, "doping_at_that_power_factor_per_cm3": {"300 K": 7e+20, "600 K": 1e+21, "900 K": 1e+21}, "seebeck_coefficient_at_that_power_factor_microvolt_per_K": {"300 K": 136, "600 K": 181, "900 K": 227}, "gap_of_these_bands_eV": 6.27}, "ground_state": {"method": "r²SCAN", "program": "dft", "energy_above_hull_meV_per_atom": 0, "magnetic_order": "none"}, "notes_on_the_results": {"notes": ["The bands are r²SCAN's, corrected by a fit to HSE06's own levels at 45 k-points. Near the edges the fit misses a point that is left out of it by about 2 meV, on average.", "The bands have a gap of 6.27 eV, against a gap of 5.42 eV in r²SCAN with spin–orbit coupling.", "Within 0.3 eV of their top, the valence bands have maxima at Γ (one valley, shared by 2 bands), at Γ (one valley, 0.03 eV lower), at a point near k = (0.33, 0, 0) (6 valleys, 0.23 eV lower) and at Γ (one valley, shared by 2 bands, 0.24 eV lower). Here k is in the reciprocal axes of the conventional cell. Valleys with a barrier of under 15 meV between them count as one.", "The highest power factor is sought among the dopings of 10¹⁷ to 10²¹ per cm³ that give the coefficient the carriers' own sign, and leave the Fermi level within 0.5 eV of the gap. At 600 and 900 K it is still rising at one of those limits."]}, "run_times": {"this_property": ["r²SCAN+SOC single point with band energies, 3 runs (34 atoms, 3×3×3 k-mesh): from 7 s (bands at 3 k-points) to 28 s (bands at 69 k-points) on 16 vCPUs (Intel Xeon), summing to 43 s.", "Gaussian-process model of a hybrid's correction to the bands, 3 runs: 1 to 2 s each on 4 vCPUs (Intel Xeon), summing to 4 s.", "HSE06+SOC single point with band energies, 2 runs (34 atoms, 16 k-points, light settings): 2.1 min (bands at 19 k-points) and 2.2 min (bands at 23 k-points) on 16 vCPUs (Intel Xeon).", "BoltzTraP2, band interpolation and Boltzmann transport (34 atoms, 16 bands, 52 irreducible k-points): 5 s on 4 vCPUs (Intel Xeon).", "BoltzTraP2, band interpolation and search for valleys (34 atoms, 16 bands, 52 irreducible k-points): 2 s on 4 vCPUs (Intel Xeon).", "Together these used 82 vCPU-minutes."]}}